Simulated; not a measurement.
{"molecule": "TaCl3Br2", "what": "How dibromotrichlorotantalum ionises, takes up an electron and breaks into ions, in the gas", "formula": "Br2Cl3Ta", "about": "Each species is calculated as one molecule in vacuum, in its lowest form found. Molecules are chosen to fill series, and some have never been made.", "series": ["The ions of MCl3Br2, in the gas", "The ions of TaCl3X2, in the gas", "The ions of TaClₙBr2, in the gas", "The ions of TaCl₅₋ₙBrₙ, in the gas", "The ions of TaCl3Brₙ, in the gas", "Ions by the loss of Cl from MCl3Br2, in the gas", "Ions by the loss of Cl from TaCl3X2, in the gas", "Ions by the loss of Cl from TaClₙBr2, in the gas", "Ions by the loss of Cl from TaCl₅₋ₙBrₙ, in the gas", "Ions by the loss of Cl from TaCl3Brₙ, in the gas", "Ions by the loss of Br from MCl3Br2, in the gas", "Ions by the loss of X from TaCl3X2, in the gas", "Ions by the loss of Br from TaClₙBr2, in the gas", "Ions by the loss of Br from TaCl₅₋ₙBrₙ, in the gas"], "method": {"program": "PySCF 2.15.1, with density fitting. Our own code converges most of its orbitals, by direct minimisation, moves the atoms, and does some of its sums in a faster order.", "structures": "Relaxed in ωB97X-D3(BJ) and def2-TZVP (def2-SVP on C and H past 12 atoms), with core potentials beyond Kr, and with diffuse s and p functions for an anion. Differences of its forces gave the harmonic vibrations. Hirshfeld's charges and spins rest on spherical, spin-restricted Hartree–Fock atoms in their ground configurations, with fractional fillings.", "search": "A neutral's shapes, conformers and spins were searched with the learned potential OrbMol-v2, and then with DFT. Each ion was relaxed in its likely spins, first in def2-SVP, from the neutral's structure, from forms that the potential proposed and, with up to 8 atoms, from stretched and bent ones. It's the lowest form that any start reached, even if its bonds changed. Other isomers weren't searched for, and may lie lower. For TaCl3Br2⁺, a low form with other bonds that the search had passed over was then tried in ωB97M-V. Whatever its spin, such a further form is given only if, with the shared terms, it's over 0.05 eV below the first in ωB97M-V, and below it in another functional too.", "energies": "Differences of single points on those structures, with all electrons and scalar relativity (X2C), in x2c-TZVPPall with diffuse s, p and d functions (on H, x2c-TZVPall with a diffuse s). Each electronic state is the lowest found in ωB97X-D3(BJ), and the other methods start from it. Open shells are unrestricted, and so is a singlet where that was found to lower it. The main method is ωB97M-V, whose VV10 term is added after convergence, and B2GP-PLYP is a double hybrid. Each species has the spin that is lowest in ωB97M-V, unless all three other functionals put another lower. PBE0, and r²SCAN more so, tend to spread a hole or an extra electron too widely, which makes such ions too stable. An anion counts only if it holds its electron, in ωB97M-V and at its own structure, since the energy of one that doesn't depends on the basis.", "CCSD(T)": "On BHandHLYP's determinant of the same state, in x2c-QZVPPall with diffuse s to f functions (on H, x2c-TZVPPall with diffuse s and p). The empty orbitals are cut to the natural ones with fillings over about 10⁻⁴, and MP2 adds the rest. The valence is correlated, with the outer core of groups 1 to 12 and the filled d shell of groups 13 and 14. It isn't extrapolated to a complete basis.", "shared_terms": "Every method's value includes the same spin–orbit shift, from two-component X2C with Boettger's screening, in a split-valence basis, with 30% exact and 70% non-collinear Slater exchange, whose spin part is scaled where a transition metal's spin would otherwise change. In tests that scaling itself lowered a state by up to 0.14 eV (2% of an ionisation energy), and which states had it isn't recorded. The shift can also miss much of a degenerate level's lowering, which matters most in small radicals of heavy metals. Adiabatic values and thresholds are for 0 K, with the same unscaled zero-point energies. Vertical ones have none. An affinity is positive where the anion lies below the neutral.", "neutrals_whose_search_was_refined_in_PBE0-D3(BJ)_in_dft": ["TaCl3Br"]}, "checks_against_measurements": ["On 24 measured vertical ionisation energies of transition metals' compounds (d⁰ and d¹⁰ halides and oxides, metallocenes and two carbonyls), ωB97M-V is off by a mean of 0.22 eV (2.3%), which passes the limit of 5% that was set beforehand, as do its trends. It had no case like this one, so this counts as unchecked.", "On 23 measured adiabatic ionisation energies of transition metals' compounds (small oxides, carbonyls, Cp compounds and three monofluorides), ωB97M-V is off by a mean of 0.22 eV (2.9%), which passes the limit of 5% that was set beforehand, as do its trends. It had no case like this one, so this counts as unchecked.", "On 36 measured adiabatic electron affinities of transition metals' compounds (mostly oxides and carbonyls, with only two halides), ωB97M-V is off by a mean of 0.20 eV (9.8%), which passes the limit of 12% that was set beforehand, as do its trends. It had no case like this one, so this counts as unchecked.", "On 14 measured vertical detachment energies (two thirds of them of metal halides' closed-shell anions), ωB97M-V is off by a mean of 0.13 eV (2.7%), but that is too few to judge. It gave no value for 1 more. Its mean signed error is -2.0%, and its largest is 0.22 eV. Its differences between related molecules are 17% off, and 5 of the 5 that are clearly not zero have the right sign. The other methods' mean errors are PBE0-D3(BJ) 11.1% on 14, r²SCAN-D4 15.0% on 14, B2GP-PLYP-D3(BJ) 5.4% on 14, CCSD(T) 1.2% on 14.", "On 16 measured thresholds of dissociative ionisation (of halomethanes, three hydrides and three carbonyls), ωB97M-V is off by a mean of 0.25 eV (2.1%), which passes the limit of 3% that was set beforehand, as do its trends. It had no case like this one, so this counts as unchecked.", "Vertical affinities and the other thresholds have no check of their own."], "check_of_the_search": "120 of these molecules, of up to 25 atoms, were drawn at random and calculated again from other starts, with twice the search. Of 63 main-group ones, 59 kept their ionisation energies and adiabatic affinity within 0.05 eV (about 0.5% of an ionisation energy), and in 1 a value changed by over 0.2 eV or only one search found the ion. Of 57 with a transition metal, 54 kept their ionisation energies and adiabatic affinity within 0.05 eV (about 0.5% of an ionisation energy), and in none a value changed by over 0.2 eV or only one search found the ion.", "check_in_a_second_code": "Psi4 1.11 repeated ωB97M-V's single points for 56 small molecules drawn at random, from its own first guess and with no search for the electronic state. Of 99 adiabatic ionisation energies and affinities, 88 agree within 0.02 eV (about 0.2% of an ionisation energy, or 1% of an affinity), and 9 differ by over 0.1 eV. In 8 of those Psi4's total energies are the higher, as they would be if it stopped in a higher state. The median difference is 0.3 meV. ", "doubts": ["Some of these results are doubtful; see the notes after them."], "ionisation": {"vertical_ionisation_energy": {"eV": {"ωB97M-V": 10.71, "PBE0-D3(BJ)": 10.34, "r²SCAN-D4": 10.09, "B2GP-PLYP-D3(BJ)": 10.62, "CCSD(T)": 10.69}, "agreement": "They agree on its sign, and span 0.62 eV (6% of ωB97M-V's).", "of_which_eV": {"spin–orbit": -0.04}}, "adiabatic_ionisation_energy": {"the_ion_is": "rearranged", "eV": {"ωB97M-V": 9.5, "PBE0-D3(BJ)": 9.37, "r²SCAN-D4": 9.36, "B2GP-PLYP-D3(BJ)": 9.48, "CCSD(T)": 9.55}, "agreement": "They agree on its sign, and span 0.19 eV (2% of ωB97M-V's).", "of_which_eV": {"zero-point": 0.0, "spin–orbit": -0.01}}, "the_ion's_relaxation_from_the_neutral's_structure_in_ωB97M-V_eV": -1.25, "the_orbital_that_is_emptied_in_ωB97M-V": {"percent_on": {"Br 4p": 70, "Cl 3p": 30}, "rms_radius_Å": 2.1, "without_that_electron_it_is_a": "doublet"}, "notes": ["TaCl3Br2⁺ has 1 new Br–Br contact at a bonding distance (2.76 Å).", "A spectrum is unlikely to show the adiabatic value, since that form is so unlike the neutral, and a barrier may lie between them."]}, "attachment": {"vertical_electron_affinity": {"eV": {"ωB97M-V": 2.55, "PBE0-D3(BJ)": 2.34, "r²SCAN-D4": 2.16, "B2GP-PLYP-D3(BJ)": 2.24, "CCSD(T)": 2.37}, "agreement": "They agree on its sign, and span 0.39 eV (15% of ωB97M-V's).", "of_which_eV": {"spin–orbit": 0.1}}, "adiabatic_electron_affinity": {"eV": {"ωB97M-V": 2.85, "PBE0-D3(BJ)": 2.59, "r²SCAN-D4": 2.44, "B2GP-PLYP-D3(BJ)": 2.53, "CCSD(T)": 2.7}, "agreement": "They agree on its sign, and span 0.41 eV (14% of ωB97M-V's).", "of_which_eV": {"zero-point": 0.02, "spin–orbit": 0.07}}, "anion's_vertical_detachment_energy": {"eV": {"ωB97M-V": 3.1, "PBE0-D3(BJ)": 2.83, "r²SCAN-D4": 2.64, "B2GP-PLYP-D3(BJ)": 2.74, "CCSD(T)": 2.87}, "agreement": "They agree on its sign, and span 0.46 eV (15% of ωB97M-V's).", "of_which_eV": {"spin–orbit": 0.09}}, "the_ion's_relaxation_from_the_neutral's_structure_in_ωB97M-V_eV": -0.3, "the_extra_electron's_orbital_in_the_relaxed_anion_in_ωB97M-V": {"percent_on": {"Ta 5d": 68, "Br 4p": 15, "Cl 3p": 11, "beyond the free atoms' filled and partly filled shells": 6}, "rms_radius_Å": 1.8, "without_that_electron_it_is_a": "singlet"}}, "breaking": {"a_threshold_is": "The least energy that an electron has to bring, for two parts at rest in their lowest forms. An ion can appear later than that, since no barrier or rate of breaking is calculated, and attachment happens only at the molecule's resonances, which aren't calculated either. A negative threshold means that the step gives out energy. To break a bond into neutrals or an ion pair, an electron usually has to excite the molecule first, which can take several eV more than the energy given. Only the breaks that are listed were calculated, and another, such as one within a ligand or the loss of H2 or HX, may need less.", "breaks": [{"parts": [{"species": "TaCl2Br2", "name": "dibromodichlorotantalum", "spins": {"TaCl2Br2": "doublet", "TaCl2Br2⁺": "singlet", "TaCl2Br2⁻": "triplet"}, "in_ωB97M-V_eV": {"adiabatic ionisation energy": 7.15, "adiabatic electron affinity": 2.08}}, {"species": "Cl", "name": "chlorine atom", "spins": {"Cl": "doublet", "Cl⁺": "triplet", "Cl⁻": "singlet"}, "in_ωB97M-V_eV": {"adiabatic ionisation energy": 12.99, "adiabatic electron affinity": 3.59}}], "thresholds": [{"bond dissociation energy at 0 K": "TaCl3Br2 → TaCl2Br2 + Cl", "eV": {"ωB97M-V": 3.47, "PBE0-D3(BJ)": 3.59, "r²SCAN-D4": 3.73, "B2GP-PLYP-D3(BJ)": 3.7, "CCSD(T)": 3.55}, "agreement": "They agree on its sign, and span 0.26 eV (7% of ωB97M-V's).", "of_which_eV": {"zero-point": -0.05, "spin–orbit": -0.08}}, {"dissociative ionisation": "e⁻ + TaCl3Br2 → TaCl2Br2⁺ + Cl + 2 e⁻", "eV": {"ωB97M-V": 10.62, "PBE0-D3(BJ)": 10.59, "r²SCAN-D4": 10.61, "B2GP-PLYP-D3(BJ)": 10.56, "CCSD(T)": 10.55}, "agreement": "They agree on its sign, and span 0.07 eV (1% of ωB97M-V's).", "of_which_eV": {"zero-point": -0.03, "spin–orbit": -0.07}, "dissociation_energy_of_TaCl3Br2⁺_into_these_in_ωB97M-V_eV": 1.13}, {"dissociative ionisation": "e⁻ + TaCl3Br2 → TaCl2Br2 + Cl⁺ + 2 e⁻", "eV": {"ωB97M-V": 16.45, "PBE0-D3(BJ)": 16.57, "r²SCAN-D4": 16.76, "B2GP-PLYP-D3(BJ)": 16.59, "CCSD(T)": 16.45}, "agreement": "They agree on its sign, and span 0.31 eV (2% of ωB97M-V's).", "of_which_eV": {"zero-point": -0.05, "spin–orbit": -0.05}, "dissociation_energy_of_TaCl3Br2⁺_into_these_in_ωB97M-V_eV": 6.96}, {"dissociative attachment": "e⁻ + TaCl3Br2 → TaCl2Br2⁻ + Cl", "eV": {"ωB97M-V": 1.39, "PBE0-D3(BJ)": 1.66, "r²SCAN-D4": 1.88, "B2GP-PLYP-D3(BJ)": 1.84, "CCSD(T)": 1.58}, "agreement": "They agree on its sign, and span 0.49 eV (35% of ωB97M-V's).", "of_which_eV": {"zero-point": -0.07, "spin–orbit": -0.09}, "dissociation_energy_of_TaCl3Br2⁻_into_these_in_ωB97M-V_eV": 4.24}, {"dissociative attachment": "e⁻ + TaCl3Br2 → TaCl2Br2 + Cl⁻", "eV": {"ωB97M-V": -0.12, "PBE0-D3(BJ)": 0.08, "r²SCAN-D4": 0.16, "B2GP-PLYP-D3(BJ)": 0.19, "CCSD(T)": 0.03}, "agreement": "They disagree on its sign, and span 0.31 eV (258% of ωB97M-V's).", "of_which_eV": {"zero-point": -0.05, "spin–orbit": -0.04}, "dissociation_energy_of_TaCl3Br2⁻_into_these_in_ωB97M-V_eV": 2.73}, {"ion pair": "e⁻ + TaCl3Br2 → TaCl2Br2⁺ + Cl⁻ + e⁻", "eV": {"ωB97M-V": 7.04, "PBE0-D3(BJ)": 7.07, "r²SCAN-D4": 7.04, "B2GP-PLYP-D3(BJ)": 7.05, "CCSD(T)": 7.03}, "agreement": "They agree on its sign, and span 0.04 eV (1% of ωB97M-V's).", "of_which_eV": {"zero-point": -0.03, "spin–orbit": -0.03}}]}, {"parts": [{"species": "TaCl3Br", "name": "bromotrichlorotantalum", "spins": {"TaCl3Br": "doublet", "TaCl3Br⁺": "singlet", "TaCl3Br⁻": "triplet"}, "in_ωB97M-V_eV": {"adiabatic ionisation energy": 7.2, "adiabatic electron affinity": 2.01}}, {"species": "Br", "name": "bromine atom", "spins": {"Br": "doublet", "Br⁺": "triplet", "Br⁻": "singlet"}, "in_ωB97M-V_eV": {"adiabatic ionisation energy": 11.71, "adiabatic electron affinity": 3.23}}], "thresholds": [{"bond dissociation energy at 0 K": "TaCl3Br2 → TaCl3Br + Br", "eV": {"ωB97M-V": 2.72, "PBE0-D3(BJ)": 2.95, "r²SCAN-D4": 3.09, "B2GP-PLYP-D3(BJ)": 3.1, "CCSD(T)": 2.89}, "agreement": "They agree on its sign, and span 0.38 eV (14% of ωB97M-V's).", "of_which_eV": {"zero-point": -0.04, "spin–orbit": -0.18}}, {"dissociative ionisation": "e⁻ + TaCl3Br2 → TaCl3Br⁺ + Br + 2 e⁻", "eV": {"ωB97M-V": 9.92, "PBE0-D3(BJ)": 10.02, "r²SCAN-D4": 10.04, "B2GP-PLYP-D3(BJ)": 10.04, "CCSD(T)": 9.96}, "agreement": "They agree on its sign, and span 0.12 eV (1% of ωB97M-V's).", "of_which_eV": {"zero-point": -0.01, "spin–orbit": -0.16}, "dissociation_energy_of_TaCl3Br2⁺_into_these_in_ωB97M-V_eV": 0.43}, {"dissociative ionisation": "e⁻ + TaCl3Br2 → TaCl3Br + Br⁺ + 2 e⁻", "eV": {"ωB97M-V": 14.43, "PBE0-D3(BJ)": 14.7, "r²SCAN-D4": 14.9, "B2GP-PLYP-D3(BJ)": 14.77, "CCSD(T)": 14.57}, "agreement": "They agree on its sign, and span 0.47 eV (3% of ωB97M-V's).", "of_which_eV": {"zero-point": -0.04, "spin–orbit": -0.23}, "dissociation_energy_of_TaCl3Br2⁺_into_these_in_ωB97M-V_eV": 4.93}, {"dissociative attachment": "e⁻ + TaCl3Br2 → TaCl3Br⁻ + Br", "eV": {"ωB97M-V": 0.71, "PBE0-D3(BJ)": 1.09, "r²SCAN-D4": 1.31, "B2GP-PLYP-D3(BJ)": 1.29, "CCSD(T)": 0.99}, "agreement": "They agree on its sign, and span 0.60 eV (85% of ωB97M-V's).", "of_which_eV": {"zero-point": -0.06, "spin–orbit": -0.2}, "dissociation_energy_of_TaCl3Br2⁻_into_these_in_ωB97M-V_eV": 3.56}, {"dissociative attachment": "e⁻ + TaCl3Br2 → TaCl3Br + Br⁻", "eV": {"ωB97M-V": -0.51, "PBE0-D3(BJ)": -0.31, "r²SCAN-D4": -0.24, "B2GP-PLYP-D3(BJ)": -0.14, "CCSD(T)": -0.37}, "agreement": "They agree on its sign, and span 0.37 eV (73% of ωB97M-V's).", "of_which_eV": {"zero-point": -0.04, "spin–orbit": -0.03}, "dissociation_energy_of_TaCl3Br2⁻_into_these_in_ωB97M-V_eV": 2.34}, {"ion pair": "e⁻ + TaCl3Br2 → TaCl3Br⁺ + Br⁻ + e⁻", "eV": {"ωB97M-V": 6.69, "PBE0-D3(BJ)": 6.76, "r²SCAN-D4": 6.71, "B2GP-PLYP-D3(BJ)": 6.8, "CCSD(T)": 6.7}, "agreement": "They agree on its sign, and span 0.11 eV (2% of ωB97M-V's).", "of_which_eV": {"zero-point": -0.01, "spin–orbit": -0.01}}]}], "notes": ["In ωB97M-V the lowest dissociative ionisation here is e⁻ + TaCl3Br2 → TaCl3Br⁺ + Br + 2 e⁻, at 9.92 eV. It's the lowest in the other methods too.", "In ωB97M-V the lowest dissociative attachment here is e⁻ + TaCl3Br2 → TaCl3Br + Br⁻, at -0.51 eV. It's the lowest in the other methods too."]}, "structures": [{"species": "TaCl3Br2", "spin": "singlet", "starts_relaxed": {"by the learned potential": 16, "by DFT": 7}, "in_ωB97X-D3(BJ)": {"parts": [{"part": "Ta", "count": 1, "Hirshfeld_charge_e": 0.55}, {"part": "Cl", "count": 1, "distances_Å": {"Ta–Cl": 2.267}, "Hirshfeld_charge_e": -0.1}, {"part": "Cl", "count": 2, "distances_Å": {"Ta–Cl": 2.31}, "Hirshfeld_charge_e": -0.16}, {"part": "Br", "count": 2, "distances_Å": {"Ta–Br": 2.415}, "Hirshfeld_charge_e": -0.07}], "angles_degrees": {"Br–Ta–Br": [119], "Br–Ta–Cl": [90, 120], "Cl–Ta–Cl": [90, 180]}, "zero_point_energy_eV": 0.158, "harmonic_wavenumbers_cm⁻¹": "46 54 128 129 130 151 184 258 298 368 384 420", "atoms_Å": "Ta 0.000 0.000 0.000; Cl 0.332 1.494 -1.673; Cl 2.254 -0.506 -0.008; Cl -2.250 0.520 0.009; Br -0.522 -2.302 -0.511; Br 0.165 0.689 2.309"}}, {"species": "TaCl3Br2⁺", "spin": "doublet", "⟨S²⟩_in_ωB97M-V": 0.76, "starts_relaxed": {"by the learned potential": 19, "by DFT": 9}, "in_ωB97X-D3(BJ)": {"parts": [{"part": "Ta", "count": 1, "Hirshfeld_charge_e": 0.62, "Hirshfeld_spin": 0.01}, {"part": "Cl", "count": 2, "distances_Å": {"Ta–Cl": 2.205}, "Hirshfeld_charge_e": 0.05, "Hirshfeld_spin": 0.0}, {"part": "Cl", "count": 1, "distances_Å": {"Ta–Cl": 2.232}, "Hirshfeld_charge_e": 0.0, "Hirshfeld_spin": 0.0}, {"part": "Br", "count": 1, "distances_Å": {"Ta–Br": 2.521}, "Hirshfeld_charge_e": 0.16, "Hirshfeld_spin": 0.49}, {"part": "Br", "count": 1, "distances_Å": {"Ta–Br": 2.566}, "Hirshfeld_charge_e": 0.14, "Hirshfeld_spin": 0.5}], "angles_degrees": {"Br–Ta–Br": [66], "Br–Ta–Cl": [87, 93, 96, 120, 127, 153], "Cl–Ta–Cl": [100, 102, 110]}, "zero_point_energy_eV": 0.163, "harmonic_wavenumbers_cm⁻¹": "6 93 108 123 142 149 174 185 271 442 464 472", "atoms_Å": "Ta 0.000 0.000 0.000; Cl 1.294 1.784 -0.060; Cl 0.630 -1.437 -1.557; Cl -1.883 0.779 -0.909; Br -1.351 -0.518 2.064; Br 1.313 -1.202 1.848"}}, {"species": "TaCl3Br2⁻", "spin": "doublet", "⟨S²⟩_in_ωB97M-V": 0.75, "starts_relaxed": {"by the learned potential": 19, "by DFT": 9}, "in_ωB97X-D3(BJ)": {"parts": [{"part": "Ta", "count": 1, "Hirshfeld_charge_e": 0.38, "Hirshfeld_spin": 0.78}, {"part": "Cl", "count": 1, "distances_Å": {"Ta–Cl": 2.398}, "Hirshfeld_charge_e": -0.33, "Hirshfeld_spin": 0.07}, {"part": "Cl", "count": 2, "distances_Å": {"Ta–Cl": 2.321}, "Hirshfeld_charge_e": -0.22, "Hirshfeld_spin": 0.01}, {"part": "Br", "count": 1, "distances_Å": {"Ta–Br": 2.556}, "Hirshfeld_charge_e": -0.35, "Hirshfeld_spin": 0.06}, {"part": "Br", "count": 1, "distances_Å": {"Ta–Br": 2.48}, "Hirshfeld_charge_e": -0.26, "Hirshfeld_spin": 0.06}], "angles_degrees": {"Br–Ta–Br": [90], "Br–Ta–Cl": [90, 116, 180], "Cl–Ta–Cl": [90, 127]}, "zero_point_energy_eV": 0.138, "harmonic_wavenumbers_cm⁻¹": "46 63 92 96 120 145 148 210 255 314 362 370", "atoms_Å": "Ta 0.000 0.000 0.000; Cl 0.511 2.256 -0.631; Cl 1.958 -0.724 -1.014; Cl -2.092 0.202 -0.984; Br -0.545 -2.409 0.660; Br 0.161 0.626 2.394"}}], "notes_on_the_results": {"doubts": ["The singlet of TaCl3Br⁻ lies too close to its triplet to be sure of its spin."]}, "run_times": ["search over shapes, conformers and spins, with the learned potential OrbMol-v2, 2 runs (5 to 6 atoms): 9 to 15 s each on 4 vCPUs (AMD EPYC).", "ωB97X-D3(BJ) relaxations of a neutral species, with its vibrations, and its single points in four functionals and with spin–orbit coupling, and its ions at that structure, its Hartree–Fock orbitals and its dipole in small fields, in PySCF, 3 runs (5 to 6 atoms): 808 to 1,837 s each on 8 vCPUs (AMD EPYC, Intel Xeon).", "CCSD(T) in a quadruple-zeta basis, in PySCF, 6 runs (6 atoms): 424 to 4,360 s each on 32 vCPUs (AMD EPYC).", "search over the ions' shapes, conformers and spins, with the learned potential OrbMol-v2, 3 runs (5 to 6 atoms): 19 to 26 s each on 4 vCPUs (AMD EPYC, Intel Xeon).", "ωB97X-D3(BJ) relaxations of a cation, with its vibrations, and its single points in four functionals and with spin–orbit coupling, in PySCF, 3 runs (5 to 6 atoms): 653 to 1,985 s each on 8 vCPUs (AMD EPYC).", "ωB97X-D3(BJ) relaxations of an anion, with its vibrations, and its single points in four functionals and with spin–orbit coupling, in PySCF, 3 runs (5 to 6 atoms): 1,284 to 2,434 s each on 8 vCPUs (AMD EPYC, Intel Xeon).", "ωB97X-D3(BJ) relaxations of a cation, with a single point in ωB97M-V, in PySCF (6 atoms): 170 s on 8 vCPUs (Intel Xeon).", "CCSD(T) in a quadruple-zeta basis, in PySCF, 12 runs (5 atoms): 297 to 3,292 s each on 16 vCPUs (AMD EPYC, Intel Xeon).", "ωB97X-D3(BJ) relaxations of a neutral species, with its vibrations, and its single points in four functionals and with spin–orbit coupling, and its ions at that structure, its Hartree–Fock orbitals and its dipole in small fields, in PySCF, 2 runs (1 atoms): 18 to 20 s each on 4 vCPUs (AMD EPYC).", "CCSD(T) in a quadruple-zeta basis, in PySCF, 6 runs (1 atoms): 6 to 16 s each on 4 vCPUs (AMD EPYC).", "ωB97X-D3(BJ) relaxations of a cation, with its vibrations, and its single points in four functionals and with spin–orbit coupling, in PySCF, 2 runs (1 atoms): 14 to 17 s each on 4 vCPUs (AMD EPYC).", "ωB97X-D3(BJ) relaxations of an anion, with its vibrations, and its single points in four functionals and with spin–orbit coupling, in PySCF, 2 runs (1 atoms): 13 to 22 s each on 4 vCPUs (AMD EPYC)."]}